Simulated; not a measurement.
{"molecule": "HNEtMe", "what": "The cross section and rate for the ionisation of ethylmethylamine by electrons, with its polarisability, in the gas", "formula": "C3H9N", "smiles": "CCNC", "about": "Each species is calculated as one molecule in vacuum, in its lowest form found. Molecules are chosen to fill series, and some have never been made.", "series": ["The ions of alkylamines, in the gas"], "method": {"structure": "The lowest form found of the neutral, a singlet, from starts that the learned potential OrbMol-v2 proposed. It was relaxed in ωB97X-D3(BJ), in PySCF.", "cross_section": "The binary-encounter-Bethe (BEB) model of Kim and Rudd (Phys. Rev. A 50, 3954), a formula with no fitted constant, on the binding and kinetic energies of Hartree–Fock orbitals from PySCF 2.15.1. Those are in def2-TZVP. The level with the largest share (100%) of the orbital that ωB97X-D3(BJ)'s ion lacks is moved to ωB97M-V's vertical ionisation energy, as is any that lies above that, and the others keep Hartree–Fock's energies, which are often too deep. The rates depend strongly on those levels, so they're rougher than the peak. It's the total over all the ions that a collision gives, but leaves out excitation followed by autoionisation. Orbitals of like energies are listed together.", "on_G₀W₀'s_levels": "The same sum, on ωB97X-D3(BJ)'s orbitals in that basis, with their binding energies from PySCF's G₀W₀ (density-fitted, by analytic continuation), and with no level moved. Each estimates a band of the photoelectron spectrum, without spin–orbit coupling, though beyond about 20 eV a real band often breaks up into satellites. Levels that DFT puts deeper than 40 eV only keep DFT's energies, and are marked so. A level's make-up is Löwdin's, in the free atoms' orbitals.", "dipole_and_polarisability": "ωB97M-V without its VV10 term, in PySCF, with all electrons in x2c-TZVPPall and diffuse functions. The polarisability is the electronic part alone, from the dipole in small static fields."}, "checks_against_measurements": ["On 13 measured peak cross sections of main-group molecules (etchants, CO2 and halides of Si, Ga, Ge and Sn), BEB on Hartree–Fock's levels is off by a mean of 1.54 Å² (20.6%), and it misses the limits that were set beforehand (20% in values, 50% in their differences, and 85% of those with the right sign). Its mean signed error is -9.8%, and its largest is 3.71 Å². Its differences between related molecules are 38% off, and 10 of the 11 that are clearly not zero have the right sign. On those 13, BEB on G₀W₀'s levels is off by 22.7%, and misses the limits too. On 7 more (alcohols, oxides of nitrogen and C2H2), which are too few to judge, the two are off by 12.5% and 20.6%, or 16.1% and 19.5% with a rough value for SiMe4.", "The rates, and the cross sections away from the peak, aren't checked.", "On 240 measured photoelectron bands up to 20 eV, of 50 small closed-shell molecules with no metal (matched in order), G₀W₀ is off by a mean of 0.24 eV (1.6%) and at most 1.0 eV, which passes the limit of 3% that was set beforehand. On 58 measured first bands of closed shells, many with heavy atoms, G₀W₀ is off by a mean of 0.15 eV (1.3%) and at most 0.5 eV, which passes the limit of 3% that was set beforehand. Radicals' aren't checked.", "On 16 measured polarisabilities (of hydrides, halides, three metallocenes and OsO4), ωB97M-V is off by a mean of 0.31 Å³ (3.6%), which passes the limit of 6% that was set beforehand, as do its trends. Its mean signed error is -2.2%, and its largest is 0.93 Å³. Its differences between related molecules are 11% off, and 23 of the 23 that are clearly not zero have the right sign."], "vertical_ionisation_energy_eV": {"ωB97M-V": 8.8, "PBE0-D3(BJ)": 8.63, "r²SCAN-D4": 8.54, "B2GP-PLYP-D3(BJ)": 8.79, "CCSD(T)": 8.88}, "Hartree–Fock_orbitals_[binding_eV,kinetic_eV,electrons]": [[10.0, 42.7, 2, "moved to the ionisation energy"], [13.2, 31.6, 2], [13.3, 35.8, 2], [13.6, 31.4, 2], [14.4, 30.0, 2], [15.4, 26.7, 2], [16.6, 30.6, 4], [17.8, 29.4, 2], [22.3, 34.9, 2], [24.2, 37.9, 2], [27.3, 36.8, 2], [32.7, 46.2, 2], [305.7, 436.0, 6], [422.8, 601.9, 2]], "BEB_cross_section_Å²": {"10 eV": 0.18, "12 eV": 0.483, "15 eV": 1.22, "20 eV": 3.46, "30 eV": 6.99, "50 eV": 10.1, "70 eV": 10.8, "100 eV": 10.6, "200 eV": 8.44, "500 eV": 4.96, "1000 eV": 3.0}, "its_peak": {"eV": 76, "Å²": 10.8}, "BEB_rate_coefficient_for_Maxwellian_electrons_m³_per_s": {"kT = 2 eV": {"value": 2.7e-16, "with_the_methods'_highest_and_lowest_ionisation_energies": [2.6e-16, 3.1e-16]}, "kT = 3 eV": {"value": 2e-15, "with_the_methods'_highest_and_lowest_ionisation_energies": [1.9e-15, 2.2e-15]}, "kT = 5 eV": {"value": 1.3e-14, "with_the_methods'_highest_and_lowest_ionisation_energies": [1.3e-14, 1.3e-14]}, "kT = 10 eV": {"value": 7e-14, "with_the_methods'_highest_and_lowest_ionisation_energies": [6.9e-14, 7.1e-14]}}, "on_G₀W₀'s_levels": {"G₀W₀_levels_[binding_eV,kinetic_eV,electrons,make-up]": [[9.0, 43.9, 2, "71% N 2p"], [12.6, 30.8, 2, "49% C 2p, 43% H 1s"], [12.6, 37.6, 2, "66% C 2p, 21% H 1s"], [13.0, 32.4, 2, "48% C 2p, 38% H 1s"], [13.7, 30.8, 2, "50% C 2p, 38% H 1s"], [14.6, 27.2, 2, "59% C 2p, 32% H 1s"], [15.5, 29.1, 2, "55% C 2p, 25% H 1s"], [15.6, 32.9, 2, "53% C 2p, 23% N 2p"], [16.6, 30.2, 2, "45% C 2p, 25% N 2p"], [20.2, 35.6, 2, "33% H 1s, 26% C 2s"], [21.7, 39.1, 2, "39% C 2s, 35% H 1s"], [24.1, 37.8, 2, "54% C 2s, 26% H 1s"], [28.2, 46.9, 2, "43% N 2s, 25% C 2s"], [279.7, 435.5, 6, "99% C 1s", "DFT's"], [391.6, 601.4, 2, "100% N 1s", "DFT's"]], "BEB_cross_section_Å²": {"10 eV": 0.134, "12 eV": 0.417, "15 eV": 1.38, "20 eV": 3.93, "30 eV": 7.82, "50 eV": 11.0, "70 eV": 11.7, "100 eV": 11.4, "200 eV": 9.05, "500 eV": 5.29, "1000 eV": 3.2}, "its_peak": {"eV": 74, "Å²": 11.7}, "BEB_rate_coefficient_for_Maxwellian_electrons_m³_per_s": {"kT = 2 eV": 2.6e-16, "kT = 3 eV": 2.1e-15, "kT = 5 eV": 1.4e-14, "kT = 10 eV": 7.8e-14}, "agreement": "Its first level, at 9.03 eV, is 3% above ωB97M-V's vertical ionisation energy. Its peak is 9% above that on Hartree–Fock's levels, and its rate at kT = 3 eV is 6% above theirs."}, "in_ωB97M-V": {"dipole_moment_D": 0.95, "mean_polarisability_Å³": 7.63}, "atoms_in_ωB97X-D3(BJ)_Å": "C 0.000 0.000 0.000; C 1.402 -0.551 0.218; N 2.406 0.498 0.086; C 3.759 0.030 0.340; H -0.755 -0.798 0.077; H -0.083 0.466 -0.994; H -0.246 0.766 0.755; H 1.458 -1.061 1.206; H 1.623 -1.324 -0.539; H 2.181 1.260 0.716; H 4.048 -0.699 -0.435; H 4.464 0.873 0.283; H 3.886 -0.464 1.327", "run_times": ["ωB97X-D3(BJ) relaxations of a neutral species, with its vibrations, and its single points in four functionals and with spin–orbit coupling, and its ions at that structure, its Hartree–Fock orbitals and its dipole in small fields, in PySCF (13 atoms): 256 s on 4 vCPUs (AMD EPYC).", "ωB97X-D3(BJ) single points of a neutral and its cation, with the neutral's Hartree–Fock orbitals and G0W0 levels, in PySCF (13 atoms): 23 s on 4 vCPUs (AMD EPYC)."]}